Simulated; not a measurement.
{"formula": "ScMg3Ag2", "space_group": "Pmc2_1", "property": "orbital make-up of the electronic states", "method": {"name": "r²SCAN, with Löwdin's projections of the states", "program": "our DFT code", "known_error": "In our tests on 61 crystals, our DFT code and VASP agreed within 0.05 eV on a centre and 1 point on a share nine times in ten, but another choice of orbitals often changes a share by 10 to 60% of itself, and typically moves a centre by 0.1 eV, or by 0.3 for an early metal's d and 0.7 for a metal's p."}, "notes": ["Our DFT code projects the states on free atoms' orbitals, made orthogonal by Löwdin's method, and our own script averages over energy, so counts and shares are approximate.", "A shell's centre is the mean energy of the middle 80% of its filled states, over all its element's atoms, and its marks are the means around their 10% and 90% points. Its count includes its share of the bonds, so a formally empty shell has one too.", "Energies are from the Fermi level, and states are counted down to −12 eV, or −17 for Sc 3d. A shell may have gaps between its marks, so its centre is a mean and needn't be a level. Weight in a distant band can pull a mark far out, and the centre too.", "Densities of states are of both spins, and are converged to about 5%, except beside narrow peaks and in dips. Those at the Fermi level are averaged over about 0.1 eV, so beside a steep edge they take in its tail.", "The d shell of Sc is wide enough to take in part of the neighbours' states, so its weight in the filled states and at the Fermi level can be too high."], "caution": "Some of these results are doubtful; see the notes after them.", "values": {"filled_shells": {"Sc 3d": {"electrons_per_atom": 2.0, "centre_eV": -1.33, "lower_mark_eV": -4.7, "upper_mark_eV": -0.1}, "Ag 4d": {"electrons_per_atom": 9.8, "centre_eV": -5.39, "lower_mark_eV": -5.7, "upper_mark_eV": -5.0}}, "states_at_the_fermi_level_per_eV_per_atom": 0.53, "mean_states_per_eV_per_atom_in_ranges_from_the_fermi_level": {"−1.5 to 0 eV": 0.45, "−0.3 to 0 eV": 0.52, "0 to 0.3 eV": 0.54, "0 to 1.5 eV": 0.55}, "shares_at_the_fermi_level_percent": {"Sc 3d": 46, "Ag 4d": 2, "the rest": 52}, "states_at_the_fermi_level_per_eV_per_atom_of_its_element": {"Sc 3d": 1.45, "Ag 4d": 0.037}}, "structure": {"cell": {"a": 4.574, "b": 8.532, "c": 6.216}, "sites": [["Sc", "2a", 0, 0.0496, 0], ["Mg", "2a", 0, 0.3096, 0.3716], ["Mg", "2b", 0.5, 0.1985, 0.7002], ["Mg", "2b", 0.5, 0.4402, 0.0804], ["Ag", "2a", 0, 0.3694, 0.8126], ["Ag", "2b", 0.5, 0.1229, 0.267]], "relaxed_in": "r²SCAN", "starting_structure": "a calculated one from the Alexandria database"}, "ground_state": {"method": "r²SCAN", "program": "our DFT code", "energy_above_hull_meV_per_atom": 24, "magnetic_order": "none"}, "notes_on_the_results": {"notes": ["Within 1.5 eV of the Fermi level the density of states, per eV and atom and averaged over about 0.1 eV, is highest (0.68) at +0.85 eV. Within 1.5 eV of the Fermi level it is lowest (0.32) at the lower end of that range.", "The rest of the states lies in shells that aren't named, such as most elements' outer s, or in no orbital, as between the atoms. At the Fermi level it is so large that the named shells are a poor description. Most metals' empty p shells aren't projected on, so their neighbours' counts and shares take in part of that weight."]}, "run_times": {"this_property": ["Our DFT code, r²SCAN single point with density of states (12 atoms, 192 k-points, 1,232-point k-mesh for the density of states): 50 s on 16 vCPUs (AMD EPYC)."]}}